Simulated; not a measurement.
{"formula": "NH4Mg(HSO4)(SO4)·2H2O", "space_group": "P-1", "property": "relaxed structure and formation energy", "method": {"name": "r²SCAN+rVV10", "program": "dft", "known_error": "On molecular and organic crystals with hydrogen in our tests, none with a Hubbard U, it put 14 formation energies 0.1 eV per atom below their measured enthalpies, and made volumes 5% too small, on average. Its competing phases and elements may have used any of our builds. Put on one zero, their energies agreed within 0.13 meV per atom in nine of ten, but about one magnetic run in fifty ended in another state."}, "notes": ["The hull is built from a list of measured and predicted phases of these elements, in the same method. Most of those were relaxed by a learned potential and then loosely by DFT, which in a few left the potential's cell as it was.", "The formation energy leaves out zero-point energy, which matters with so much hydrogen, and in our tests those of compounds rich in N–H bonds lay 0.06 to 0.19 eV per atom below their measured enthalpies.", "A label such as H1 counts that element's sites, in the structure's order.", "Our list of phases has no other structure of this formula, so none was compared.", "The gap in r²SCAN+rVV10 is typically 20 to 30% too narrow, by our tests."], "values": {"formation_energy_eV_per_atom": -1.359, "energy_above_hull_meV_per_atom": 0, "cohesive_energy_eV_per_atom": 4.07, "band_gap_eV": 6.14, "gap_is_direct": false, "least_direct_gap_eV": 6.17, "density_g_per_cm3": 2.18, "volume_Å3_per_atom": 8.99, "magnetic_order": "none", "dimensions_of_bonding": 1, "is_polar": false, "nearest_neighbours_Å": {"H–O": 0.97, "N–H": 1.02, "S–O": 1.45, "Mg–O": 2.04}, "neighbours": {"N": "4 H (1 at 1.02 and 3 at 1.03 Å)", "H1 and H9": "1 O at 0.98 Å, facing 1 O at 1.79 to 1.84 Å (O–H···O 149 to 152°)", "H2, H4 and H8": "1 N at 1.03 Å, facing 1 O at 1.78 to 1.94 Å (N–H···O 165 to 174°)", "H3": "1 O at 0.97 Å, facing 1 O at 2.33 Å (O–H···O 132°)", "H5": "1 O at 1.04 Å, facing 1 O at 1.47 Å (O–H···O 178°)", "H6": "1 N at 1.02 Å, facing 1 O at 2.07 Å (N–H···O 152°)", "H7": "1 O at 0.97 Å, facing 1 O at 2.15 Å (O–H···O 150°)", "Mg": "6 O (1 at 2.04, 1 at 2.05 and 4 at 2.06 Å) [MgO₆ octahedron, angles 86 to 93°]", "S1 and S2": "4 O at 1.45 to 1.56 Å", "O1, O4, O7 and O10": "1 S at 1.46 to 1.48 Å and 1 Mg at 2.04 to 2.06 Å", "O2 and O9": "1 S at 1.45 to 1.47 Å", "O3": "1 H at 1.47 Å (bonded to another atom) and 1 S at 1.49 Å", "O5 and O6": "2 H at 0.97 to 0.98 Å (107° apart) and 1 Mg at 2.06 Å", "O8": "1 H at 1.04 Å and 1 S at 1.56 Å"}, "lowest_mixture_of_other_formulas": [{"formula": "MgSO4·H2O", "space_group": "C2/c", "share_of_atoms": 0.391, "formation_energy_eV_per_atom": -1.841, "structure_is_from": "the Materials Project"}, {"formula": "(NH4)3(HSO4)(SO4)", "space_group": "P-1", "share_of_atoms": 0.377, "formation_energy_eV_per_atom": -0.974}, {"formula": "(H5O2)2(SO4)", "space_group": "P-42_1c", "share_of_atoms": 0.184, "formation_energy_eV_per_atom": -1.153, "structure_is_from": "the Materials Project"}, {"formula": "(H3O)HSO4", "space_group": "P2_1/c", "share_of_atoms": 0.048, "formation_energy_eV_per_atom": -1.214, "structure_is_from": "the Materials Project"}], "energy_above_that_mixture_meV_per_atom": -2}, "structure": {"cell": {"a": 7.002, "b": 7.661, "c": 8.239, "alpha": 85.36, "beta": 73.81, "gamma": 76.95}, "sites": [["N", "2i", 0.2429, 0.261, 0.4937], ["H", "2i", 0.117, 0.0424, 0.8308], ["H", "2i", 0.1195, 0.3005, 0.4449], ["H", "2i", 0.1978, 0.5814, 0.1188], ["H", "2i", 0.2149, 0.3172, 0.6099], ["H", "2i", 0.2612, 0.7847, 0.488], ["H", "2i", 0.2718, 0.1246, 0.5063], ["H", "2i", 0.3224, 0.9212, 0.8488], ["H", "2i", 0.3687, 0.2972, 0.412], ["H", "2i", 0.3908, 0.4578, 0.1584], ["Mg", "2i", 0.253, 0.2527, 0.992], ["S", "2i", 0.2006, 0.618, 0.7648], ["S", "2i", 0.2899, 0.8999, 0.2357], ["O", "2i", 0.0527, 0.7215, 0.9071], ["O", "2i", 0.0857, 0.8699, 0.2645], ["O", "2i", 0.1422, 0.6678, 0.6041], ["O", "2i", 0.2024, 0.4242, 0.797], ["O", "2i", 0.2474, 0.0443, 0.8511], ["O", "2i", 0.261, 0.4578, 0.1361], ["O", "2i", 0.3118, 0.0837, 0.1879], ["O", "2i", 0.3437, 0.8705, 0.4094], ["O", "2i", 0.4025, 0.6555, 0.7486], ["O", "2i", 0.4388, 0.7714, 0.1164]], "relaxed_in": "r²SCAN+rVV10", "before_relaxation": {"source": "a calculated one from the Open Quantum Materials Database", "space_group": "P-1", "cell": {"a": 6.943, "b": 7.601, "c": 8.182, "alpha": 85.55, "beta": 73.63, "gamma": 77.18}, "sites": [["N", "2i", 0.2436, 0.2587, 0.4923], ["H", "2i", 0.1123, 0.05, 0.8231], ["H", "2i", 0.1183, 0.2988, 0.443], ["H", "2i", 0.2037, 0.5849, 0.1206], ["H", "2i", 0.2147, 0.3159, 0.6106], ["H", "2i", 0.2562, 0.782, 0.4936], ["H", "2i", 0.2729, 0.1201, 0.5046], ["H", "2i", 0.3141, 0.9181, 0.8497], ["H", "2i", 0.372, 0.2957, 0.4097], ["H", "2i", 0.3942, 0.452, 0.1623], ["Mg", "2i", 0.2548, 0.2512, 0.9917], ["S", "2i", 0.202, 0.6167, 0.764], ["S", "2i", 0.2884, 0.899, 0.2375], ["O", "2i", 0.0554, 0.7207, 0.9098], ["O", "2i", 0.0808, 0.8687, 0.2685], ["O", "2i", 0.1414, 0.6678, 0.6021], ["O", "2i", 0.2016, 0.4214, 0.7952], ["O", "2i", 0.2448, 0.0449, 0.8489], ["O", "2i", 0.2617, 0.4578, 0.137], ["O", "2i", 0.3117, 0.0841, 0.1873], ["O", "2i", 0.3425, 0.8712, 0.4123], ["O", "2i", 0.4074, 0.6538, 0.7456], ["O", "2i", 0.4364, 0.7674, 0.1165]]}}, "notes_on_the_results": {"notes": ["DFT reaches this structure both by itself and after a learned potential has taken the relaxation's first steps. No distortion of lower symmetry was looked for, except any that an order of spins or orbitals brings, so the crystal may be unstable against one.", "Through its 6 O, Mg shares corners with 4 S. Through its 4 O, each S shares corners with 2 Mg. That count leaves out N.", "The strongest bonds, judged by their lengths, form chains and separate NH₄ groups, and the shortest contact between those is H–O at 1.47 Å. That joins two of one kind of part, and not parts of different kinds. Between atoms other than H it is O–O at 2.51 Å.", "The formation energy is relative to N₂ molecules, H₂ molecules, hcp Mg, orthorhombic S₈ and O₂ molecules.", "No moments survive from a start with parallel spins.", "The band gap is indirect, from the zone-boundary point k = (0, 0, 0.5) to Γ. The least direct gap lies at Γ. Here k is in the reciprocal axes of the conventional cell."]}, "run_times": {"relaxation_and_ground_state": ["The learned potential PET-MAD, first guess at the structure, which DFT may not use (46 atoms): 24 s on 4 vCPUs (AMD EPYC).", "r²SCAN+rVV10 single point, 2 runs (46 atoms, spin-polarised): 19 s (32 k-points) and 23 s (36 k-points) on 16 vCPUs (Intel Xeon).", "r²SCAN+rVV10 relaxation, 3 runs (46 atoms): from 11 s (18 k-points, 10 steps) to 18 s (36 k-points, 13 steps) on 16 vCPUs (AMD EPYC), summing to 41 s.", "r²SCAN+rVV10 single point with band energies, 2 runs (46 atoms, 32 k-points): 6 s (bands at 14 k-points) and 14 s (bands at 120 k-points) on 16 vCPUs (AMD EPYC).", "Together these used 29 vCPU-minutes."]}}